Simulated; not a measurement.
{"property": "capture of carriers at a defect's level", "host": "diamond", "formula": "C", "space_group": "Fd-3m", "defect": "Si on a site of C next to a vacancy of C", "symbol": "Si_C–v_C", "level": "(0/-1)", "series": ["Capture at the levels of Si_C–v_C in diamond", "Capture at the (0/-1) level of Si_C in diamond, alone and with a neighbouring defect", "Capture at the (0/-1) level of v_C in diamond, alone and with a neighbouring defect"], "method": "Every value is calculated by DFT, and not measured, in our plane-wave PAW DFT code. Each is under its method's name: the screened hybrid HSE06; DD-r²SCAN, which is r²SCAN with a share of 1/ε∞ = 0.173 of unscreened exact exchange; the middle-range hybrid HISS; or plain r²SCAN, whose gap is too narrow. The cell has 216 sites, on r²SCAN's lattice, with a shifted 2×2×2 k-mesh and smooth cutoffs centred on 390 eV (HSE06, DD-r²SCAN, HISS and r²SCAN). Each charge's start came from a search of many sites, shapes and spins in r²SCAN and HSE06, on an earlier build. HSE06 relaxed those starts. To find two states that a downhill path joins, one charge's structure is then given the other charge and relaxed. Each method relaxed both states at those spins, and followed each along the line through the minima, with closed shells kept unpolarised. Lower electronic states were searched for at both minima's structures, and not at the other points. The points take a looser SCF tolerance than the default, which moved a test's energy by under 0.2 meV. Where the carrier leaves its orbital on the defect, the difference of the two curves is extended as a straight line. Levels have Kumagai and Oba's correction (Phys. Rev. B 89, 195205), and count from that method's own band edges. Cross-sections follow Alkauskas, Yan and Van de Walle (Phys. Rev. B 90, 075202), on each method's anharmonic curves. All take HSE06's electron–phonon coupling with the bands within 26 meV of the edge, uncorrected for the cell's charge, and a point charge's Sommerfeld factor at HSE06's harmonic mean mass. That analysis is by our own code. There is no spin–orbit coupling, dispersion term, vibrational entropy or narrowing of the gap by vibrations.", "lab_check": {"result": "This kind missed most of the marks that were set before it was compared with measurements. Only its levels passed. The figures are HSE06's, mostly for Si, Ge and GaN, and no gate oxide or silicon nitride was checked.", "levels": "Passed in HSE06 and DD-r²SCAN, and missed in the other two. 55 of 57 were found, and missed by 0.13 eV on average (10% of the gap), and by up to 0.67. DD-r²SCAN's missed by 0.13, HISS's by 0.18 and r²SCAN's by 0.28. Differences within a host missed by 0.14 eV, which is 90% of their mean size, though those over 0.2 eV had the right sign in 93% of pairs. The only three in oxides (Ga₂O₃ and ZnO) were all about 0.4 eV too shallow (34 to 71% of their depth). HSE06's gaps of GaN and AlN are 8% too narrow, and the other hybrids' 5 to 16% too wide. Oxides' gaps may be further off.", "relaxation_energies": "Missed. 20 were too large by 0.17 eV on average (53% of the measured mean), as an offset and not a factor, and the other hybrids' were larger still. In GaN about 0.07 eV of that comes from how the measured ones are defined. Changes within a host were good to 28%, and those over 0.1 eV had the right sign in 96% of pairs. Ten phonon energies were 37% too low, largely as they leave out the ions beyond the cell.", "light": "Missed. All 16 energies were too low, by 0.45 eV on average (17%; DD-r²SCAN's missed by 12% and HISS's by 11%) and by up to 1.3 in ZnO, though changes over 0.2 eV within a host all had the right sign. Ten widths in GaN were within 11% on average, but their order was unreliable.", "cross_sections": "Missed badly. 30 of 44 got a value. The 16 that release under three times their relaxation energy were off by a median factor of 10, and by up to 10⁵. The other 14 were off by a median factor of about 6,000, and by up to 10¹⁰ or more, nearly all too low, as were all 7 at attractive centres.", "barriers": "Missed. The cross-sections' own had a value for only 11, which missed by 0.02 eV on average, or as much as their size. Of the 16 classical barriers on the curves, 8 were under 0.1 eV, and the rest were 0.12 to 2.3 eV. So a high barrier or a small cross-section here doesn't show that the real capture is slow."}, "known_error": "A random sample, of 69 levels of 25 defects, was repeated in HSE06 in a cell about twice as large, at one k-point. In gaps over 2 eV the levels moved by 0.3% of the gap on average, the relaxation energies by 1.5% of their mean and the barriers by 5% of theirs. In narrower gaps those were 1.3%, 7% and 27%, the last mostly in a few cases. Cross-sections typically moved under twofold, but at worst by over 10⁵ (in Ge). By the later, fuller set of those repeats, about one in nine distances between the minima, and one in seven Huang–Rhys factors, moved by 10% or more. Searching 26 crossings in all coordinates changed their barriers by about 20% of their mean, and lowered 5 by over 0.1 eV. In a small cell, VASP's HSE06 repeated 172 sums of the two relaxation energies to 0.3% of their mean in the wider gaps, and to 0.5% in the narrower. In one more it ended in another electronic state, and was 55% higher. A barrier that rests on an extended curve is rough. Searching 61 defects again, with three times the random moves, found a lower state at 7 of their 183 stable charges (4%).", "definitions": "Q is the mass-weighted distance along the straight line from the higher charge's minimum (x = 0) to the lower's (x = 1). A charge's relaxation energy is its energy at the other's structure above its own minimum. Its phonon energy is from the cell's curvature along Q about that minimum, and its Huang–Rhys factor counts the phonons in its relaxation. A barrier on the curves is the least classical energy at which the two states meet, with the carrier at its band's edge. Tunnelling or a crossing off the line can make a real activation energy far lower, and a repulsive centre's field adds to it. Marcus's is (released − λ)²/4λ, for the mean relaxation energy λ, where the two are within twofold. A capture is inverted if it releases more than the final charge's relaxation energy. Light's energies are vertical ones, between the level and that band's edge. They're given where they lie in the gap and both charges keep the carrier on the defect, and don't show that it glows. A width is at half height, for a Gaussian. It takes one vibration along the line for all those in the cell, and so is narrower than they would give wherever soft and stiff ones both take part. A cross-section is for direct capture by many phonons alone, into one final structure, and is the coefficient over √(3kT/m), with the density-of-states mass. It leaves out capture through excited or hydrogen-like states, other vibrations, Auger capture and light, so a real one can be far larger. The carrier is taken to be in its band, though many oxides trap holes by themselves. A host's atom between the sites, with an empty site beside it, has sometimes just swung aside by about 1 Å, with its bonds whole. A small v is a vacancy.", "notes_with_values_in_HSE06_unless_they_name_another_method": ["Some of these results are doubtful; see the notes after them."], "band_gap_eV": {"HSE06": 5.29, "DD-r²SCAN": 5.59, "HISS": 6.02, "r²SCAN": 4.36}, "level_above_valence_band_eV": {"HSE06": 1.43, "DD-r²SCAN": 1.56, "HISS": 1.73, "r²SCAN": 1.06}, "distance_between_the_minima_u½Å": {"HSE06": 0.52, "DD-r²SCAN": 0.78, "HISS": 0.81, "r²SCAN": 0.21}, "longest_move_of_an_atom_Å": {"HSE06": 0.08, "DD-r²SCAN": 0.13, "HISS": 0.13, "r²SCAN": 0.03}, "states": [{"charge": 0, "net_spin_μB": 2, "structure_in_HSE06": "One Si lies about midway between a 4-fold site of C and a 4-fold site of C, both empty, with 6 C at 1.94 to 2.05 Å.", "relaxation_energy_eV": {"HSE06": 0.09, "DD-r²SCAN": 0.11, "HISS": 0.2, "r²SCAN": 0.06}, "phonon_energy_meV": {"HSE06": 52, "DD-r²SCAN": 43, "HISS": 53, "r²SCAN": 104}, "Huang_Rhys_factor": {"HSE06": 1.7, "DD-r²SCAN": 2.5, "HISS": 3.8, "r²SCAN": 0.53}}, {"charge": -1, "net_spin_μB": 1, "structure_in_HSE06": "One Si lies about midway between a 4-fold site of C and a 4-fold site of C, both empty, with 6 C at 1.96 to 1.99 Å.", "relaxation_energy_eV": {"HSE06": 0.14, "DD-r²SCAN": 0.22, "HISS": 0.39, "r²SCAN": 0.04}, "phonon_energy_meV": {"HSE06": 66, "DD-r²SCAN": 56, "HISS": 75, "r²SCAN": 97}, "Huang_Rhys_factor": {"HSE06": 2.1, "DD-r²SCAN": 3.9, "HISS": 5.2, "r²SCAN": 0.46}}], "electron_capture": {"reaction": "Si_C–v_C(0) + e⁻ → Si_C–v_C(-1)", "centre": "neutral", "energy_released_eV": {"HSE06": 3.86, "DD-r²SCAN": 4.03, "HISS": 4.29, "r²SCAN": 3.29}, "barrier_rests_on_an_extended_curve_in": "HSE06, DD-r²SCAN and HISS", "barrier_on_the_curves_eV": {"HSE06": "over 2.5", "DD-r²SCAN": "over 2.5", "HISS": "over 2.5", "r²SCAN": "over 2.5"}, "Marcus's_barrier_eV": {"HSE06": "over 2.5", "HISS": "over 2.5", "r²SCAN": "over 2.5"}, "emitted_light_eV": {"HSE06": 3.73, "DD-r²SCAN": 3.81, "HISS": 3.9, "r²SCAN": 3.25}, "its_width_at_0_K_eV": {"HSE06": 0.24, "DD-r²SCAN": 0.29, "HISS": 0.42, "r²SCAN": 0.13}, "absorbed_light_that_frees_the_carrier_eV": {"HSE06": 3.95, "DD-r²SCAN": 4.13, "HISS": 4.49, "r²SCAN": 3.35}, "doubts_on_the_cross_section": "In HSE06 the capture releases over three times its relaxation energy, where one vibration gives far too little, and other routes usually take over.", "direct_multiphonon_cross_section_at_300_K_cm²": {"HSE06": "under 1e-24", "DD-r²SCAN": "under 1e-24", "HISS": "under 1e-24", "r²SCAN": "under 1e-24"}, "in_HSE06": {"coupling_eV_per_u½Å": 0.014, "coupling_taken_at": "Si_C–v_C(-1)", "Sommerfeld_factor_at_300_K": 1.0}}, "hole_capture": {"reaction": "Si_C–v_C(-1) + h⁺ → Si_C–v_C(0)", "centre": "attractive", "energy_released_eV": {"HSE06": 1.43, "DD-r²SCAN": 1.56, "HISS": 1.73, "r²SCAN": 1.06}, "barrier_rests_on_an_extended_curve_in": "r²SCAN", "barrier_on_the_curves_eV": {"HSE06": "not found, as the level stops moving", "DD-r²SCAN": "not found, as the level stops moving", "HISS": "not found, as the level stops moving", "r²SCAN": "over 2.5"}, "Marcus's_barrier_eV": {"HSE06": "over 2.5", "HISS": 1.73, "r²SCAN": "over 2.5"}, "emitted_light_eV": {"HSE06": 1.34, "DD-r²SCAN": 1.45, "HISS": 1.52, "r²SCAN": 1.01}, "its_width_at_0_K_eV": {"HSE06": 0.14, "DD-r²SCAN": 0.12, "HISS": 0.18, "r²SCAN": 0.19}, "absorbed_light_that_frees_the_carrier_eV": {"HSE06": 1.57, "DD-r²SCAN": 1.78, "HISS": 2.12, "r²SCAN": 1.11}, "doubts_on_the_cross_section": "The coupling is that of one of several orbitals of nearly the same energy, so the carrier's own may differ. An attractive centre often captures much faster through its hydrogen-like states.", "direct_multiphonon_cross_section_at_300_K_cm²": {"r²SCAN": 7.7e-21}, "in_HSE06": {"coupling_eV_per_u½Å": 0.13, "coupling_taken_at": "Si_C–v_C(0)", "Sommerfeld_factor_at_300_K": 16.0}}, "agreement_between_methods": {"the_level_lies": {"in the gap's lower half": "HSE06, DD-r²SCAN, HISS and r²SCAN"}, "the_electron's_capture_is": {"inverted": "HSE06, DD-r²SCAN, HISS and r²SCAN"}, "the_hole's_capture_is": {"inverted": "HSE06, DD-r²SCAN, HISS and r²SCAN"}, "range_of_λ_among_the_hybrids_as_percent_of_its_mean": 97}, "atoms_in_HSE06": {"orbital_that_takes_the_carrier": "By Löwdin's projections at x = 0.5 and one k-point, which can make like atoms differ, it has 19% on C4 (mostly p), 18% on C6 (mostly p), 14% on C3 (mostly p) and 14% on C2 (mostly p), and 7% on the half of the atoms that is furthest from the defect.", "bonds_and_near_distances_that_change_most_Å_from_0_to_-1": ["C4–Si1 2.046 → 1.962", "C6–Si1 2.046 → 1.963", "C1–Si1 1.936 → 1.994", "C5–Si1 2.046 → 1.994", "C2–Si1 1.936 → 1.963", "C3–Si1 1.936 → 1.963"], "columns": "atom | place at x = 0, in Å from the defect's middle | move to x = 1, in Å | moments at x = 0 and 1, in μB", "nearest_atoms": ["Si1 | 0.00 0.00 0.00 | 0.05 0.05 0.05 | 0.12 0.07", "C1 | -1.30 0.60 -1.30 | -0.01 0.00 -0.01 | 0.12 0.19", "C2 | 0.60 -1.30 -1.30 | 0.00 0.03 0.01 | 0.12 0.04", "C3 | -1.30 -1.30 0.60 | 0.01 0.03 0.00 | 0.12 0.04", "C4 | 1.40 1.40 -0.51 | -0.01 -0.03 0.00 | 0.23 0.04", "C5 | 1.40 -0.51 1.40 | 0.00 0.00 0.00 | 0.23 0.19", "C6 | -0.51 1.40 1.40 | 0.00 -0.03 -0.01 | 0.23 0.04"]}, "curves_in_HSE06": {"columns": "x | Q in u½Å | the cell's energy in eV above its own minimum, of Si_C–v_C(0) | of Si_C–v_C(-1). Brackets mark a point that the curve leaves out, as one charge's electrons are changing their state there or before it, and a dash one that wasn't obtained.", "points": ["-4.89 | -2.57 | 2.598 | –", "-3.66 | -1.92 | 1.409 | –", "-2.50 | -1.31 | 0.624 | –", "-1.27 | -0.66 | 0.150 | (0.480)", "0.00 | 0.00 | 0.000 | 0.135", "0.25 | 0.13 | 0.005 | 0.077", "0.50 | 0.26 | 0.022 | 0.034", "0.75 | 0.39 | 0.049 | 0.009", "1.00 | 0.52 | 0.088 | 0.000", "2.00 | 1.05 | 0.376 | 0.154", "2.95 | 1.55 | 0.905 | 0.634", "3.81 | 2.00 | 1.689 | 1.428", "4.67 | 2.45 | 2.835 | 2.620"]}, "host_crystal": {"primitive_cell_Å": ["0.0000 1.7799 -1.7799", "-1.7799 -1.7799 0.0000", "0.0000 1.7799 1.7799"], "supercell_matrix": [[-3, 0, 3], [-3, 0, -3], [-3, -6, -3]], "nearest_image_Å": 10.7, "means_over_directions_in_r²SCAN": {"optical_permittivity": 5.78, "static_permittivity": 5.78}, "masses_of_one_band_and_valley_in_HSE06": {"electron": {"density_of_states": 0.48, "harmonic_mean": 0.37}, "hole": {"density_of_states": 0.61, "harmonic_mean": 0.33}}}, "notes_on_the_results": {"notes_with_values_in_HSE06_unless_they_name_another_method": ["In HSE06, DD-r²SCAN and HISS the level stops moving along the line before it reaches the valence band. An excited state, which an extended curve may follow, or other motions could still take it there, so this doesn't show that holes are captured slowly."]}, "run_times": ["HSE06 relaxation and search for lower electronic states in our DFT code, 3 runs (215 atoms): 37 to 70 s each on one H100.", "HSE06 in our DFT code: both charges' relaxations, the points of both curves, and the searches for lower electronic states (215 atoms): 291 s on one H100.", "HSE06 relaxation of the perfect supercell, and band edges in the primitive cell, in our DFT code (216 atoms): 9 s on one H200.", "HSE06 electron–phonon couplings with the band edges in our DFT code (215 atoms): 125 s on one H100.", "DD-r²SCAN in our DFT code: both charges' relaxations, the points of both curves, and the searches for lower electronic states (215 atoms): 281 s on one H100.", "DD-r²SCAN relaxation of the perfect supercell, and band edges in the primitive cell, in our DFT code (216 atoms): 15 s on one H200.", "HISS in our DFT code: both charges' relaxations, the points of both curves, and the searches for lower electronic states (215 atoms): 271 s on one H100.", "HISS relaxation of the perfect supercell, and band edges in the primitive cell, in our DFT code (216 atoms): 27 s on one H200.", "r²SCAN in our DFT code: both charges' relaxations, the points of both curves, and the searches for lower electronic states (215 atoms): 1,036 s on 32 vCPUs (Intel Xeon 6975P-C).", "r²SCAN relaxation of the perfect supercell, and band edges in the primitive cell, in our DFT code (216 atoms): 27 s on 32 vCPUs (Intel Xeon)."]}